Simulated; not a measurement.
{"formula": "TiPd9Al2", "space_group": "P4/mmm", "property": "electric field gradients and quadrupole couplings", "method": {"name": "r²SCAN", "program": "our DFT code", "known_error": "In our tests on 74 crystals, 83 quadrupole couplings of various elements lay typically 10% from the measured ones, and within 25% four times in five, though small ones can be far off."}, "notes": ["The gradients are for atoms at rest. Vzz is the tensor's principal value of largest size. A coupling is the size of eQVzz/h, for the isotope's tabulated quadrupole moment Q (Stone, IAEA, INDC(NDS)-0833, 2021). A site's number counts its element's sites in the structure's order."], "caution": "Some of these results are doubtful; see the notes after them.", "structure": {"cell": {"a": 3.891, "c": 11.569}, "sites": [["Ti", "1a", 0, 0, 0], ["Pd", "1c", 0.5, 0.5, 0], ["Pd", "2e", 0, 0.5, 0.5], ["Pd", "2h", 0.5, 0.5, 0.3327], ["Pd", "4i", 0, 0.5, 0.1663], ["Al", "2g", 0, 0, 0.3381]], "relaxed_in": "r²SCAN", "starting_structure": "a calculated one from the Alexandria database"}, "values": {"sites": {"Ti": {"Vzz_1e21_V_per_m2": -0.16, "asymmetry": 0.0, "isotope": "49Ti", "quadrupole_coupling_size_MHz": 0.985, "highest_NQR_line_MHz": 0.211}, "Pd1": {"Vzz_1e21_V_per_m2": -9.48, "asymmetry": 0.0, "isotope": "105Pd", "quadrupole_coupling_size_MHz": 151, "highest_NQR_line_MHz": 45.4}, "Pd2": {"Vzz_1e21_V_per_m2": -5.83, "asymmetry": 0.1, "isotope": "105Pd", "quadrupole_coupling_size_MHz": 93.0, "highest_NQR_line_MHz": 27.9}, "Pd3": {"Vzz_1e21_V_per_m2": -4.53, "asymmetry": 0.0, "isotope": "105Pd", "quadrupole_coupling_size_MHz": 72.3, "highest_NQR_line_MHz": 21.7}, "Pd4": {"Vzz_1e21_V_per_m2": -6.78, "asymmetry": 0.15, "isotope": "105Pd", "quadrupole_coupling_size_MHz": 108, "highest_NQR_line_MHz": 32.3}, "Al": {"Vzz_1e21_V_per_m2": 0.05, "asymmetry": 0.0, "Vzz_axis": "along c", "isotope": "27Al", "quadrupole_coupling_size_MHz": 0.167, "highest_NQR_line_MHz": 0.05}}}, "ground_state": {"method": "r²SCAN", "program": "our DFT code", "energy_above_hull_meV_per_atom": 19, "magnetic_order": "none"}, "notes_on_the_results": {"notes": ["By Löwdin's projections, Al's p orbital along the axis of Vzz holds 0.69 electrons, and the two across it 0.68 each on average. These counts move charge from anions to cations, so they compare only between sites with like neighbours, and to about 0.03 electron. In our tests an imbalance of under 0.2 electron followed the gradient poorly.", "The gradient at Pd1, Pd2, Pd3 and Pd4 is what is left of large parts that cancel. In our repeats of gradients over 0.3 × 10²¹ V/m² that passed our other checks, our DFT code's and VASP's sizes differed by over a quarter at 3 of 36 sites of Pd and 12 of 55 of Pt.", "At Ti, Pd1, Pd2, Pd3 and Pd4, a coarser mesh of k-points may change the gradient by up to a quarter, or by 0.04 × 10²¹ V/m² where it is small."]}, "run_times": {"this_property": ["Our DFT code, r²SCAN single point with electric field gradients (12 atoms, 1,024 k-points): 12 s on 16 vCPUs (AMD EPYC).", "Our DFT code, r²SCAN single point with electric field gradients (12 atoms, 486 k-points): 24 s on 4 vCPUs (AMD EPYC).", "Our DFT code, r²SCAN single point (12 atoms, 486 k-points): 35 s on 4 vCPUs (AMD EPYC).", "Together these used 7.1 vCPU-minutes."]}}